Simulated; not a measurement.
{"formula": "Zr4In2BN", "space_group": "P-3m1", "property": "plasma frequency and Fermi velocity", "method": {"name": "r²SCAN", "program": "The DFT code and BoltzTraP2 26.3.1", "known_error": "In our tests on 28 metals, its plasma frequencies missed the measured ones by 13% in the median and were mostly too high, most of all in the magnets Fe and FeSn, at 1.7 and 2.6 times the measured."}, "notes": ["BoltzTraP2 interpolated the bands from 180 irreducible k-points. The sums over the Fermi surface are at 300 K, without spin–orbit coupling. The plasma frequency is Drude's, unscreened. All electrons are taken to have one mean free path λ, which isn't calculated. Correlations that make electrons heavier are left out."], "structure": {"cell": {"a": 3.392, "c": 14.972}, "sites": [["Zr", "2d", "1/3", "2/3", 0.0869], ["Zr", "2d", "1/3", "2/3", 0.4205], ["In", "2d", "1/3", "2/3", 0.7442], ["B", "1a", 0, 0, 0], ["N", "1b", 0, 0, 0.5]], "relaxed_in": "r²SCAN", "starting_structure": "a calculated one from the Open Quantum Materials Database"}, "values": {"plasma_frequency_eV": 3.27, "rms_fermi_velocity_1e5_m_per_s": 4.48, "resistivity_times_mean_free_path_1e-16_ohm_m2": 21.3, "lowest_plasma_frequency_eV": 1.92, "highest_plasma_frequency_eV": 3.77, "resistivity_times_mean_free_path_along_best_axis_1e-16_ohm_m2": 16.5, "resistivity_times_mean_free_path_along_worst_axis_1e-16_ohm_m2": 51.0}, "ground_state": {"method": "r²SCAN", "program": "dft", "energy_above_hull_meV_per_atom": 70, "magnetic_order": "none"}, "notes_on_the_results": {"notes": ["The plasma frequency is 3.77 eV in the ab plane and 1.92 along c, with a root mean square of 3.27. On their own k-mesh, these sums have 0.38 states per eV and atom at the Fermi level.", "The resistivity times λ is 16.5 × 10⁻¹⁶ Ω m² in the ab plane and 51.0 along c, with a harmonic mean of 21.3."]}, "run_times": {"this_property": ["r²SCAN single point with band energies (8 atoms, 288 k-points, bands at 88 k-points): 13 s on 4 vCPUs (Intel Xeon).", "r²SCAN single point with band energies, 2 runs (8 atoms, 288 k-points): 9 s (bands at 180 k-points) and 17 s (bands at 320 k-points) on 16 vCPUs (AMD EPYC).", "BoltzTraP2, band interpolation and Boltzmann transport, 2 runs (8 atoms, 6 bands): 2 s (180 irreducible k-points) and 3 s (88 irreducible k-points) on 4 vCPUs (AMD EPYC).", "Together these used 8.1 vCPU-minutes."]}}